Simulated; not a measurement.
{"formula": "Mn3Zn7", "space_group": "C2/m", "property": "relaxed structure and formation energy", "method": {"name": "r²SCAN", "program": "dft", "known_error": "On magnetic metals in our tests, it missed measured formation enthalpies by 0.08 eV per atom and volumes by 2% on average. Its competing phases and elements may have used any of our builds. Put on one zero, their energies agreed within 0.13 meV per atom in nine of ten, but about one magnetic run in fifty ended in another state."}, "notes": ["A learned potential took the relaxation's first steps, and DFT finished it. No distortion of lower symmetry was looked for, except any that an order of spins or orbitals brings, so the crystal may be unstable against one.", "The hull is built from a list of measured and predicted phases of these elements, in the same method. Most of those were relaxed by a learned potential and then loosely by DFT, which in a few left the potential's cell as it was.", "In our tests the cohesive energies of 22 transition metals missed by 0.4 eV per atom on average, and a compound carries its elements' errors in proportion.", "The states at the Fermi level are averaged over about 0.1 eV.", "A label such as Mn1 counts that element's sites, in the structure's order.", "The formation energy is relative to antiferromagnetic δ-Mn (lower in r²SCAN than its usual form) and hcp Zn.", "Our list of phases has no other structure of this formula, so none was compared.", "r²SCAN can give a metal moments that are too large, or that the real one lacks, and can choose the wrong order."], "caution": "Some of these results are doubtful; see the notes after them.", "values": {"formation_energy_eV_per_atom": -0.084, "energy_above_hull_meV_per_atom": 19, "cohesive_energy_eV_per_atom": 2.08, "band_gap_eV": 0.0, "states_at_fermi_level_per_eV_per_atom": 0.4, "unenhanced_sommerfeld_coefficient_mJ_per_K2_per_mol_of_atoms": 0.94, "density_g_per_cm3": 7.39, "volume_Å3_per_atom": 13.98, "magnetic_order": "ferromagnetic", "kind_of_order_is_decided_in_this_method": false, "net_moment_μB_per_formula_unit": 10.55, "dimensions_of_bonding": 3, "is_polar": false, "nearest_neighbours_Å": {"Mn–Zn": 2.64, "Zn–Zn": 2.65}, "neighbours": {"Mn1": "12 Zn at 2.65 to 2.76 Å [cuboctahedron]", "Mn2": "10 Zn at 2.64 to 2.76 Å and 2 Mn at 2.84 Å [cuboctahedron]", "Zn1": "4 Mn (2 at 2.65 and 2 at 2.68 Å) and 8 Zn (4 at 2.73 and 4 at 2.74 Å) [cuboctahedron]", "Zn2": "5 Mn at 2.64 to 2.68 Å and 7 Zn (3 at 2.65, 2 at 2.78 and 2 at 2.85 Å) [cuboctahedron]", "Zn3": "8 Zn at 2.65 to 2.73 Å and 4 Mn at 2.76 Å [cuboctahedron]", "Zn4": "5 Mn (2 at 2.67 and 3 at 2.70 Å) and 7 Zn at 2.67 to 2.78 Å [cuboctahedron]"}, "lowest_mixture_of_other_formulas": [{"formula": "MnZn2", "space_group": "P6_3/mmc", "share_of_atoms": 0.6, "formation_energy_eV_per_atom": -0.105, "structure_is_by_analogy": true}, {"formula": "MnZn3", "space_group": "Pm-3m", "share_of_atoms": 0.4, "formation_energy_eV_per_atom": -0.101, "structure_is_from": "the Materials Project"}], "energy_above_that_mixture_meV_per_atom": 19}, "structure": {"cell": {"a": 13.787, "b": 3.934, "c": 5.352, "beta": 105.56}, "sites": [["Mn", "2a", 0, 0, 0], ["Mn", "4i", 0.199, 0, 0.609], ["Zn", "2c", 0, 0, 0.5], ["Zn", "4i", 0.1989, 0, 0.1105], ["Zn", "4i", 0.3969, 0, 0.1853], ["Zn", "4i", 0.4008, 0, 0.6887]], "relaxed_in": "r²SCAN", "before_relaxation": {"source": "a calculated one from the Alexandria database", "space_group": "C2/m", "cell": {"a": 13.813, "b": 3.865, "c": 5.373, "beta": 102.93}, "sites": [["Mn", "2a", 0, 0, 0], ["Mn", "4i", 0.199, 0, 0.6054], ["Zn", "2c", 0, 0, 0.5], ["Zn", "4i", 0.1997, 0, 0.1123], ["Zn", "4i", 0.3981, 0, 0.1905], ["Zn", "4i", 0.3981, 0, 0.6918]]}}, "notes_on_the_results": {"notes": ["The relaxed crystal is itself among the listed phases, one from Alexandria.", "The magnetic order is undecided, since the lowest states are too close to rank with confidence."]}, "run_times": {"relaxation_and_ground_state": ["The learned potential PET-OMat, first guess at the structure, which DFT may not use (10 atoms): 10 s on 4 vCPUs (AMD EPYC).", "r²SCAN single point, 2 runs (spin-polarised): 18 s (10 atoms, 72 k-points) and 23 s (20 atoms, 36 k-points) on 4 vCPUs.", "r²SCAN single point, 21 runs (spin-polarised): from 6 s (10 atoms, 240 k-points, light settings) to 78 s (40 atoms, 240 k-points) on 16 vCPUs, summing to 5.9 min.", "r²SCAN relaxation, 10 runs (spin-polarised): from 14 s (20 atoms, 144 k-points, 2 steps) to 88 s (40 atoms, 80 k-points, 7 steps) on 16 vCPUs (AMD EPYC), summing to 6.4 min.", "r²SCAN single point with band energies (10 atoms, 960 k-points, bands at 432 k-points, spin-polarised): 41 s on 16 vCPUs (AMD EPYC).", "Together these used 3.5 vCPU-hours."]}}